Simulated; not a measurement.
{"formula": "Dy2ZnS4", "space_group": "Pnma", "property": "point defect", "of": {"defect": "S on Zn's site"}, "method": {"name": "r²SCAN supercell at one k-point, searched from several starting structures in PBEsol, corrected for its size, and set against HSE06's band edges", "program": "VASP 6.6.1, with our DFT code for the band edges and the permittivity, and pydefect 0.10.1 for the correction", "known_error": "This sort of defect wasn't checked systematically, but donors' levels deeper than 0.1 eV were 0.4 eV from measured ones on average, and anion vacancies' 0.6 eV, and localised holes were up to 0.8 eV too deep; formation energies were 0.5 eV off for Schottky and Frenkel pairs, nearly all in halides, and a like calculation of neutral oxygen vacancies was 0.8 eV off."}, "notes": ["Charges from +4 to −2 were calculated, in a supercell of 56 atoms whose images lie 10.1 Å apart. There, at one mean-value k-point, away from Γ, VASP relaxed 30 defect structures with PBEsol, and then, with r²SCAN, the best at each charge that the defect held. A relaxation stops, often at its first step in the second functional, once it is predicted to gain under 4 meV more in the first or 8 meV in the second, and that gain is counted. One that runs out of steps may have up to 50 meV left. The size correction (after Kumagai and Oba) uses a static permittivity of 12.2 to 14.8 by axis.", "Aligned by the mean electrostatic potential, HSE06's valence-band top lies 0.38 eV below r²SCAN's, and its conduction-band bottom 0.19 eV above r²SCAN's, whose gap is 2.75 eV with the supercell's settings. The 4f electrons of Dy are held in the core, so any band edge, level or trapping that they would bring is left out. Unless it is said below, a deep level stays put while those edges move, so its depth changes by that edge's shift.", "The remaining notes are on the crystal's structure and ground state.", "Dy is calculated as trivalent, with its 4f electrons held in the core, so their moment and levels are left out. Its PAW file is pslibrary's, regenerated with an added f projector that was set by agreement with VASP.", "The gap in r²SCAN is usually too narrow, but the 4f levels that are left out, above all Pr's and Tb's, can really lie inside a wide gap, and make the real one narrower still."], "caution": "The crystal's structure or ground state is in some doubt; see the notes after the results.", "values": {"host_band_gap_eV": 3.32, "stable_charges": [2, 1, 0, -1, -2], "transition_levels": [{"charges": "+2/+1", "above_valence_band_eV": 0.74, "below_conduction_band_eV": 2.58}, {"charges": "+1/0", "above_valence_band_eV": 0.95, "below_conduction_band_eV": 2.37}, {"charges": "0/-1", "above_valence_band_eV": 1.21, "below_conduction_band_eV": 2.11}, {"charges": "-1/-2", "above_valence_band_eV": 1.37, "below_conduction_band_eV": 1.95, "kind": "hole localised at the defect"}], "formation_energy_with_fermi_level_at_valence_band_top_eV": {"+4": 0.9, "+2": 0.14, "+1": 0.88, "0": 1.83, "-1": 3.04, "-2": 4.41}, "formation_energy_with_fermi_level_in_mid_gap_eV": 1.09, "growth_for_these_energies": {"favours_the_defect": "most", "chemical_potentials_from_elements_at_0_K_eV": {"S": -0.04, "Zn": -1.92}, "in_equilibrium_with": ["the phases into which the crystal would decompose, in its place", "solid ZnS from the Materials Project", "solid Dy₂S₃ (structure by analogy)", "solid Dy₆S₁₁ (structure by analogy)"]}, "opposite_growth": {"chemical_potentials_from_elements_at_0_K_eV": {"S": -1.96, "Zn": 0.0}, "in_equilibrium_with": ["the phases into which the crystal would decompose, in its place", "elemental Zn", "solid ZnS from the Materials Project"], "adds_to_formation_energy_eV": 3.84}, "unpaired_electrons": {"+2": 0, "+1": 1, "0": 0, "-1": 1, "-2": 0}, "capture_of_a_carrier": {"charge_before": -1, "captures": "electron", "zero_phonon_line_eV": 1.95, "relaxation_energy_eV": 0.66, "mean_phonon_energy_meV": 23, "huang_rhys_factor": 28.4, "classical_barrier_to_nonradiative_capture_eV": 0.63, "emission_peak_if_radiative_eV": 1.29, "emission_width_at_300_K_eV": 0.45}}, "structure": {"cell": {"a": 13.49, "b": 7.879, "c": 6.301}, "sites": [["Dy", "4a", 0, 0, 0], ["Dy", "4c", 0.2336, 0.25, 0.4939], ["Zn", "4c", 0.4081, 0.25, 0.911], ["S", "4c", 0.069, 0.25, 0.7419], ["S", "4c", 0.4098, 0.25, 0.2731], ["S", "8d", 0.1681, 0.5154, 0.2454]], "relaxed_in": "r²SCAN", "starting_structure": "a calculated one from the Materials Project"}, "ground_state": {"method": "r²SCAN", "program": "our DFT code", "energy_above_hull_meV_per_atom": 19, "magnetic_order_without_4f_moments": "none"}, "notes_on_the_results": {"notes": ["At the level (−1/−2) the hole is localised on and around one S (one with 1 S neighbour). Its energy is taken from the orbital that it empties, in the distorted cell with that orbital filled, since r²SCAN would spread it out, and moves with the valence-band top from r²SCAN to HSE06.", "At a charge of +2, it has 3 S at 2.08 to 2.12 Å, where Zn had 4 S at 2.28 to 2.38 Å (of which 1 S is now 3.80 Å away), and lies 1.4 Å off the site. At a charge of +1, with one unpaired electron and 62% of the atoms' spin on two S, it has 2 S at 2.07 Å, where Zn had 4 S at 2.28 to 2.38 Å (of which 2 S are now 2.61 to 3.69 Å away), and lies 1.3 Å off the site. At a charge of 0, it has 2 S at 2.15 Å, where Zn had 4 S at 2.28 to 2.38 Å (of which 2 S are now 2.69 to 3.44 Å away), and lies 0.9 Å off the site. At a charge of −2, it has 1 S at 2.10 Å, where Zn had 4 S at 2.28 to 2.38 Å (of which 3 S are now 3.09 to 3.54 Å away), and lies 1.6 Å off the site, and one S atom has moved 1.2 Å away from the defect's site. At a charge of −1 the defect has the localised hole. 41% of its orbital is on one S, with 27% on another S nearby. The first S's bond to S, of 2.10 Å, shortens by 0.06 Å.", "At a charge of +4 it or the atoms near it can rearrange, but the best such structure that was found misses being stable by 0.76 eV where it comes nearest: it has 4 S at 2.01 to 2.07 Å, where Zn had 4 S at 2.28 to 2.38 Å.", "These energies put the crystal 19 meV per atom above its competing phases of other formulas, which is within the functional's error, so it is taken as level with them, which narrows the chemical potentials' range or fixes them.", "At a charge of −1 the defect can capture an electron from the conduction-band bottom, which frees 1.95 eV. The atoms then move, by 5.2 amu^½ Å in mass-weighted distance, and give 0.66 eV to phonons, so the emission peaks at 1.29 eV. Of that relaxation, 0.19 eV is the correction for the cell's size, mostly for the ions' polarisation beyond it. The motion and its forces are only those within the cell. By the forces that set off that motion, the phonons' mean energy is 23 meV, and so the Huang–Rhys factor is 28. That makes the band 0.29 eV wide at half its height in the cold, and 0.45 eV at 300 K. The two states' parabolas cross 0.63 eV up, which is the classical barrier to capture without light. Any error in HSE06's gap passes into these energies. Stiff modes rule the phonons' mean energy, so the Huang–Rhys factor is a lower bound. In our tests in GaN, this method's emission peaks were 0.15 to 0.9 eV too low.", "With the Fermi level less than 1.11 eV below the conduction-band bottom its energy is below zero, so it would form until it had pushed the Fermi level back.", "The size correction reaches 2.3 eV, so the energy at a charge of +4 is less sure. The charges +1 and −1 are stable by 0.10 eV at most, which is within this method's error, so they may not all be stable. Only the nearest neighbours are listed, so longer bonds may be left out. HSE06 often makes so wide a gap too narrow, by a few tenths of an eV or, in the widest, by over 2 eV, so levels may lie further from one edge or both than is given, and one just inside the true gap may be missed. The edges' error also passes into the formation energies of charged states, and of those with a shallow or localised carrier.", "The remaining notes are on the crystal's structure and ground state.", "Learned potentials relaxed some other structures of this formula and put them higher, and DFT didn't calculate them, so one may still be lower."]}, "run_times": {"this_property": ["Our DFT code, r²SCAN single point (28 atoms, 18 k-points): 33 s on 4 vCPUs (Intel Xeon).", "Our DFT code, HSE06 single point (28 atoms, 18 k-points): 2.7 min on 32 vCPUs (Intel Xeon).", "Our DFT code, r²SCAN single point with band energies (28 atoms, 32 k-points, bands at 4 k-points): 10 s on 16 vCPUs (AMD EPYC).", "Our DFT code, r²SCAN DFPT Γ-point phonons, permittivity and Born charges with their ground state (28 atoms, 24 k-points, 192-point k-mesh for the field's response in a reduced basis): 13 min on 16 vCPUs (AMD EPYC).", "pydefect, finite-size charge corrections, 38 runs: 2 to 6 s each on 4 vCPUs, summing to 2.0 min.", "Its runs, timed or not, include those on the perfect crystal, and any on an element, but not those behind its hull of competing phases."]}}